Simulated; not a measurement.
{"material": "amorphous SiO₂/largely crystalline HfO₂ with an oxide layer of 75% Mo and 25% Ge", "family": "dipole layers between amorphous silica and largely crystalline hafnia", "design": {"dopant": "Ge", "codopant": "Mo", "share": 75}, "added_cations_1e14_per_cm2": {"Ge": 1.81, "Mo": 5.44}, "method": "Learned potentials made this structure. NEP89 quenched the two films, and PET-MAD relaxed them, and then, with every mass set to 25 u, melted the middle of the stack at 5000 K, held it at 3200 K for 4.5 ps, cooled it to 1400 K in 9 ps and then to 100 K, and relaxed it. r²SCAN at 500 eV (PAW, Γ point, dipole correction) then relaxed it for up to 12 steps, towards 0.12 eV/Å. Atoms tagged 0 stayed where the potentials put them, and those tagged 2 moved as one body. The undoped stacks' and crystalline oxides' values were calculated beforehand in the DFT code, with the same PAW files. A threshold shift is the vacuum step of a blank, which is the same stack with a layer of HfO₂, less this stack's.", "check_against_measurements": "This method missed its check: for six elements, differences between mean shifts were 0.32 V off, where 0.25 was allowed and predicting no change gives 0.44. That supports a large change's direction, and not its size. The other quantities are unchecked. No measured shift was compared for Ge. No measured shift was compared for Mo.", "limits": "There is no silicon channel, gate metal or fixed charge, and the layer was put at the interface by hand. The potentials have no explicit long-range electrostatics. PET-MAD's energies favour large dipoles more than r²SCAN's do, so it probably exaggerates differences between layers. The slab's free faces can set its gap. The melt's height is fixed by an assumed volume for each oxide, which the added thickness mostly repeats.", "note": "This is one small glass. Its step scatters from glass to glass by 0.6 to 1.2 V, depending on the layer, so only the mean of many is a prediction. A state's shares are as the DFT code divides it among the atoms, and another division would give other shares.", "zero_of_the_shifts": "The blank only adds HfO₂ to HfO₂, which should shift nothing, yet its vacuum step lies 0.26 ± 0.05 V from that of the stack with no layer, for an unknown cause. So the zero of these shifts is unsure by about that much, and those from the blank were mostly more negative than the measured ones. This layer's mean shift is negative from the blank and positive from the stack with no layer, so the calculation doesn't show which way it moves a threshold.", "threshold_shift_of_all_cells_V": {"mean": -0.179, "standard_error": 0.084, "cells": 123, "mean_from_the_stack_with_no_layer": 0.086}, "r2SCAN": {"vacuum_step_hafnia_less_silica_eV": -2.426, "slab_gap_eV": 2.071, "highest_filled_state_shares": {"Si": 0.04, "O": 0.95, "Hf": 0.0, "Mo": 0.01, "Ge": 0.0}, "lowest_empty_state_shares": {"Si": 0.0, "O": 0.38, "Hf": 0.04, "Mo": 0.58, "Ge": 0.0}, "threshold_shift_V": 0.799, "largest_force_left_eV_per_angstrom": 0.565, "dopants": {"Ge": {"effective_coordination_number": 3.99, "oxygen_bond_angstrom": 1.736, "share_of_its_oxygens_on_Si": 0.43, "share_of_its_oxygens_on_Hf": 0.0}, "Mo": {"effective_coordination_number": 4.12, "oxygen_bond_angstrom": 1.801, "share_of_its_oxygens_on_Si": 0.16, "share_of_its_oxygens_on_Hf": 0.48}}, "Si_O_Si_bridges": 43, "oxygens_on_one_Si": 10, "O_O_bonds": 0}, "structure_from_the_learned_potentials": {"cell_angstrom": [10.5, 10.5, 31.0], "elements": "Si Si O O Si O O Si O Si Si Si O O O O Si Si O O O O Si O O O O O Si O Si O O O O O Si O Si O Si O O O O O O O O O Si O Si Si Si Si O Si O O O O O Si Si O O O O O O Si O O O O O O Hf O O O O O Hf O O Hf O Hf O O Hf O O O Hf Hf O Hf Hf O O Hf O O O O Hf Hf O Hf Hf Hf O O O O Hf O O O O O O O Hf O Hf Hf O O Hf O O O O Hf Hf Hf O Hf O O O O O O Mo O O O O O O O O O Mo O Ge Mo O Ge Mo O O O O O O O Mo Mo", "tags": "100111101110010111010010101001011010100111000111111010001110000100111010112212212112222221111121121222211212222121211112221111112122212121211122111111111111111111111111111111", "positions_angstrom": [[3.184, 5.987, 17.869], [10.06, 7.42, 6.584], [2.42, 7.739, 7.722], [3.546, 8.004, 10.029], [10.408, 1.136, 12.751], [0.62, 3.631, 9.564], [6.562, 4.816, 11.005], [6.4, 3.985, 7.13], [5.074, 10.463, 10.685], [2.6, 2.344, 13.183], [7.449, 1.11, 12.909], [7.18, 6.887, 6.278], [9.618, 8.591, 7.636], [3.773, 1.269, 12.757], [2.889, 2.609, 8.646], [0.447, 9.458, 9.939], [10.193, 3.531, 10.854], [7.712, 4.587, 9.899], [6.654, 5.325, 6.188], [10.411, 4.953, 11.649], [2.307, 5.9, 5.927], [6.117, 7.909, 5.547], [3.639, 4.663, 11.754], [0.992, 3.598, 7.12], [4.137, 4.33, 10.259], [8.722, 7.001, 5.718], [9.574, 7.721, 11.54], [6.251, 1.048, 8.694], [8.091, 9.01, 8.001], [2.498, 3.535, 12.071], [3.432, 8.661, 8.572], [2.369, 0.417, 10.873], [2.495, 1.896, 16.912], [0.709, 1.144, 8.568], [8.636, 3.366, 10.45], [4.889, 4.062, 7.7], [9.283, 6.141, 11.491], [2.571, 5.163, 8.401], [4.986, 8.916, 6.172], [1.512, 8.002, 11.829], [1.538, 0.073, 9.497], [10.385, 10.06, 12.422], [0.806, 8.001, 5.68], [0.138, 6.085, 7.345], [6.625, 2.439, 6.549], [6.995, 10.224, 13.658], [7.343, 0.921, 11.298], [8.263, 5.816, 12.715], [0.075, 2.093, 11.465], [8.635, 5.93, 10.011], [3.074, 7.785, 11.566], [2.778, 10.134, 8.565], [0.218, 8.838, 11.432], [1.266, 2.675, 8.455], [3.678, 4.028, 8.766], [6.469, 0.862, 7.069], [3.246, 6.226, 11.921], [3.774, 0.051, 11.667], [6.493, 2.335, 13.475], [7.447, 4.266, 8.33], [7.717, 10.283, 7.013], [4.834, 8.659, 7.778], [3.55, 8.438, 5.485], [6.567, 0.2, 10.054], [1.484, 5.181, 7.175], [7.299, 7.582, 7.763], [1.249, 1.528, 13.574], [7.574, 9.507, 9.499], [8.957, 1.49, 13.364], [5.354, 0.035, 6.144], [3.725, 9.069, 12.356], [2.321, 7.546, 6.108], [7.655, 9.308, 19.814], [0.486, 2.451, 19.922], [3.704, 4.316, 25.464], [6.149, 7.811, 25.511], [7.778, 0.952, 21.872], [6.469, 6.059, 23.699], [7.586, 0.811, 23.979], [2.167, 7.208, 17.767], [3.748, 6.056, 23.503], [9.156, 3.108, 17.276], [2.518, 9.484, 19.878], [9.003, 9.558, 23.502], [7.586, 4.31, 23.985], [8.957, 7.811, 25.46], [3.703, 0.812, 25.454], [2.337, 7.808, 23.981], [6.144, 0.806, 25.504], [0.972, 8.013, 19.133], [6.672, 4.634, 17.976], [9.895, 8.017, 18.043], [8.796, 9.781, 21.421], [8.131, 5.909, 19.863], [8.95, 0.813, 25.456], [6.967, 7.615, 18.012], [8.332, 9.153, 17.795], [10.251, 6.058, 25.088], [0.523, 6.493, 20.472], [2.338, 4.31, 23.985], [5.002, 9.557, 25.083], [6.468, 2.561, 23.697], [1.223, 9.559, 23.701], [6.792, 7.489, 20.031], [0.366, 4.515, 15.568], [6.148, 4.306, 25.515], [7.352, 2.093, 16.047], [8.996, 2.564, 23.503], [5.0, 6.057, 25.091], [2.334, 0.811, 23.983], [3.747, 2.567, 23.504], [9.328, 5.942, 21.442], [7.589, 7.808, 23.984], [1.349, 4.284, 20.099], [1.218, 6.058, 23.694], [10.242, 0.814, 21.698], [5.053, 8.148, 20.836], [8.049, 7.747, 21.808], [9.264, 2.548, 21.38], [8.955, 4.316, 25.461], [3.75, 9.556, 23.498], [1.217, 2.559, 23.694], [8.318, 2.887, 19.642], [2.704, 7.738, 21.894], [2.733, 4.39, 21.805], [10.466, 4.251, 21.587], [1.105, 0.532, 20.238], [5.346, 3.37, 21.185], [10.25, 9.558, 25.09], [3.84, 6.133, 21.352], [0.899, 7.807, 25.511], [0.893, 0.811, 25.512], [4.999, 2.559, 25.09], [3.035, 2.578, 19.949], [0.898, 4.307, 25.511], [7.914, 4.282, 21.841], [3.706, 7.81, 25.453], [3.736, 9.479, 21.38], [10.248, 2.56, 25.088], [6.47, 6.102, 16.668], [4.884, 0.786, 21.188], [6.815, 4.23, 19.892], [6.473, 9.558, 23.691], [8.996, 6.061, 23.502], [10.475, 9.284, 20.46], [6.456, 5.482, 14.698], [5.73, 8.175, 15.507], [2.471, 0.812, 21.851], [6.398, 5.569, 12.86], [2.952, 3.192, 14.496], [8.784, 0.624, 18.377], [8.22, 9.134, 15.751], [5.832, 7.108, 12.54], [5.157, 0.592, 15.262], [10.352, 0.806, 15.831], [5.005, 3.361, 16.076], [8.608, 5.886, 16.513], [2.09, 9.72, 15.673], [6.507, 9.707, 15.436], [2.713, 4.623, 17.108], [5.85, 2.188, 15.1], [7.688, 1.929, 17.853], [0.376, 4.926, 18.427], [3.25, 3.279, 16.178], [9.874, 4.705, 16.916], [5.662, 5.795, 20.633], [4.837, 4.481, 12.829], [4.645, 6.346, 17.387], [3.058, 5.572, 19.516], [6.2, 2.122, 18.713], [0.915, 10.329, 18.247], [6.641, 10.37, 17.202], [3.988, 2.303, 21.395], [1.339, 0.44, 16.564]]}, "structure_after_r2SCAN": {"cell_angstrom": [10.5, 10.5, 31.0], "elements": "Si Si O O Si O O Si O Si Si Si O O O O Si Si O O O O Si O O O O O Si O Si O O O O O Si O Si O Si O O O O O O O O O Si O Si Si Si Si O Si O O O O O Si Si O O O O O O Si O O O O O O Hf O O O O O Hf O O Hf O Hf O O Hf O O O Hf Hf O Hf Hf O O Hf O O O O Hf Hf O Hf Hf Hf O O O O Hf O O O O O O O Hf O Hf Hf O O Hf O O O O Hf Hf Hf O Hf O O O O O O Mo O O O O O O O O O Mo O Ge Mo O Ge Mo O O O O O O O Mo Mo", "tags": "100111101110010111010010101001011010100111000111111010001110000100111010112212212112222221111121121222211212222121211112221111112122212121211122111111111111111111111111111111", "positions_angstrom": [[3.78, 5.518, 17.871], [10.06, 7.42, 6.584], [2.42, 7.739, 7.722], [3.585, 7.986, 10.017], [10.537, 1.123, 12.798], [0.66, 3.616, 9.59], [6.62, 4.828, 10.992], [6.4, 3.985, 7.13], [5.109, 10.455, 10.694], [2.722, 2.314, 13.248], [7.589, 0.884, 12.912], [7.18, 6.887, 6.278], [9.618, 8.591, 7.636], [3.814, 1.185, 12.792], [2.889, 2.609, 8.646], [0.476, 9.465, 9.945], [10.244, 3.549, 10.886], [7.766, 4.589, 9.886], [6.654, 5.325, 6.188], [10.477, 4.991, 11.635], [2.307, 5.9, 5.927], [6.117, 7.909, 5.547], [3.714, 4.62, 11.773], [0.992, 3.598, 7.12], [4.155, 4.292, 10.262], [8.722, 7.001, 5.718], [9.608, 7.757, 11.524], [6.251, 1.048, 8.694], [8.091, 9.01, 8.001], [2.564, 3.516, 12.16], [3.432, 8.661, 8.572], [2.401, 0.427, 10.873], [2.474, 1.542, 16.671], [0.709, 1.144, 8.568], [8.693, 3.375, 10.46], [4.889, 4.062, 7.7], [9.344, 6.172, 11.455], [2.571, 5.163, 8.401], [4.986, 8.916, 6.172], [1.558, 7.918, 11.783], [1.554, 0.086, 9.498], [10.585, 10.052, 12.448], [0.806, 8.001, 5.68], [0.138, 6.085, 7.345], [6.625, 2.439, 6.549], [7.32, 9.875, 13.556], [7.414, 0.845, 11.306], [8.33, 5.843, 12.673], [0.138, 2.142, 11.563], [8.697, 5.929, 9.98], [3.129, 7.736, 11.551], [2.778, 10.134, 8.565], [0.299, 8.825, 11.429], [1.266, 2.675, 8.455], [3.678, 4.028, 8.766], [6.469, 0.862, 7.069], [3.343, 6.188, 11.93], [3.799, 0.017, 11.659], [6.558, 1.941, 13.621], [7.447, 4.266, 8.33], [7.717, 10.283, 7.013], [4.834, 8.659, 7.778], [3.55, 8.438, 5.485], [6.59, 0.186, 10.045], [1.484, 5.181, 7.175], [7.299, 7.582, 7.763], [1.332, 1.55, 13.698], [7.582, 9.493, 9.496], [9.06, 1.352, 13.414], [5.354, 0.035, 6.144], [3.752, 9.031, 12.339], [2.321, 7.546, 6.108], [8.4, 8.737, 19.731], [1.275, 1.954, 19.888], [4.463, 3.798, 25.419], [6.908, 7.292, 25.466], [8.501, 0.44, 21.82], [7.228, 5.54, 23.654], [8.345, 0.292, 23.934], [2.744, 6.7, 17.664], [4.507, 5.537, 23.458], [9.902, 2.406, 17.143], [3.226, 8.954, 19.837], [9.762, 9.04, 23.458], [8.346, 3.791, 23.94], [9.716, 7.292, 25.415], [4.462, 0.293, 25.41], [3.096, 7.289, 23.936], [6.903, 0.288, 25.459], [1.637, 7.508, 19.088], [7.17, 4.266, 18.026], [10.564, 7.569, 17.978], [9.507, 9.274, 21.346], [8.835, 5.4, 19.802], [9.71, 0.294, 25.411], [7.581, 7.187, 17.932], [9.023, 8.722, 17.687], [11.01, 5.54, 25.043], [1.212, 6.009, 20.442], [3.097, 3.791, 23.94], [5.761, 9.038, 25.038], [7.227, 2.042, 23.652], [1.982, 9.041, 23.656], [7.497, 6.953, 19.944], [1.078, 4.144, 15.69], [6.907, 3.787, 25.47], [7.794, 1.967, 16.128], [9.755, 2.045, 23.458], [5.759, 5.538, 25.046], [3.093, 0.292, 23.939], [4.506, 2.048, 23.46], [10.013, 5.431, 21.382], [8.348, 7.29, 23.94], [2.057, 3.817, 20.043], [1.978, 5.539, 23.649], [10.953, 0.313, 21.625], [5.75, 7.618, 20.741], [8.761, 7.233, 21.764], [9.998, 2.058, 21.303], [9.714, 3.798, 25.416], [4.51, 9.038, 23.454], [1.976, 2.041, 23.649], [9.095, 2.467, 19.552], [3.438, 7.243, 21.877], [3.464, 3.871, 21.746], [11.191, 3.756, 21.528], [1.83, 0.022, 20.188], [6.094, 2.832, 21.201], [11.009, 9.039, 25.045], [4.585, 5.645, 21.329], [1.658, 7.288, 25.466], [1.652, 0.292, 25.468], [5.758, 2.04, 25.045], [3.837, 2.056, 19.874], [1.657, 3.788, 25.466], [8.651, 3.762, 21.805], [4.466, 7.291, 25.408], [4.46, 8.959, 21.32], [11.008, 2.041, 25.043], [7.056, 5.65, 16.653], [5.611, 0.246, 21.13], [7.501, 3.682, 19.845], [7.232, 9.039, 23.646], [9.756, 5.542, 23.458], [11.205, 8.781, 20.429], [6.75, 5.149, 14.694], [5.94, 7.922, 15.389], [3.195, 0.296, 21.802], [6.502, 5.449, 12.884], [3.284, 3.115, 14.524], [9.515, 0.108, 18.562], [8.507, 8.353, 15.687], [5.864, 6.986, 12.728], [5.675, 0.12, 15.52], [10.437, -0.237, 16.021], [5.229, 2.788, 16.282], [9.149, 5.227, 16.494], [2.483, 9.336, 15.474], [6.976, 9.245, 15.288], [3.222, 4.037, 17.446], [6.251, 1.766, 15.342], [8.375, 1.338, 17.827], [0.823, 4.417, 18.504], [3.492, 2.876, 16.196], [10.452, 4.113, 16.948], [6.403, 5.266, 20.673], [4.943, 4.383, 12.799], [5.192, 5.856, 17.269], [3.72, 5.231, 19.534], [6.947, 1.72, 18.76], [1.666, 9.788, 18.183], [7.589, 10.149, 17.086], [4.73, 1.771, 21.342], [1.621, -0.116, 16.464]]}, "run_times": ["melt and quench of 2 cells with the learned potential PET-MAD, 64 runs (174 atoms): 3,781 to 7,024 s each on 4 vCPUs (AMD EPYC, Intel Xeon).", "r²SCAN relaxation, 128 runs (174 atoms): 132 to 1,080 s each on 16 vCPUs (AMD EPYC, Intel Xeon).", "HSE06 single point, 3 runs (174 atoms): 662 to 1,084 s each on 16 vCPUs (AMD EPYC, Intel Xeon)."]}